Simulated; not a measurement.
{"formula": "ZrNi2P2", "space_group": "I4/mmm", "property": "phonon spectrum", "method": {"name": "harmonic phonons by finite displacements in r²SCAN", "program": "The DFT code for the forces and phonopy 4.13 for the interpolation, with our own scripts for the force constants and sums", "known_error": "In our tests on crystals that r²SCAN makes metals without moments, the entropy at 298 K was typically 2% from the measured one and at worst 13% too low (13 crystals), the highest optical frequency at Γ, without any longitudinal shift, typically 4% and at worst 14% (14), and the zone's boundary wasn't tested."}, "notes": ["The force constants are from frozen waves at 13 distinct wavevectors, on a superlattice that is at least 14 Å across.", "The electrons are smeared by 0.15 eV, which weakens any anomaly that comes from the Fermi surface.", "The sums over the modes are given whether or not the crystal survives to each temperature, and leave out anharmonicity, thermal expansion and the electrons' part.", "The k-points can move a metal's low modes far: in our tests a denser mesh raised one by half in one metal, and made a large imaginary one real in another.", "An instability that the Fermi surface causes between the calculated wavevectors could be missed, as could a weak one to a uniform strain.", "The Debye temperature is that of a Debye spectrum with the same mean frequency, and can lie far from the usual one, which rests on the sound waves.", "The dispersion's lines are in the reciprocal axes of the conventional cell, and run from Γ up to the wave that doubles the primitive cell. A point with * is interpolated, which is least sure for the lowest branches, and can make a real mode imaginary.", "Wavevectors q are in the reciprocal axes of the conventional cell.", "The remaining notes are on the crystal's structure and ground state.", "A real form can lie above another if it is made at high pressure or temperature. DFT can also misrank two forms, as r²SCAN puts rutile above anatase, and hcp Co above bcc."], "caution": "The crystal's structure or ground state is in some doubt; see the notes after the results.", "values": {"has_imaginary_modes": false, "highest_frequency_cm-1": 447, "optical_frequencies_at_gamma_cm-1": [150, 150, 155, 155, 155, 196, 270, 329, 329, 353, 353, 446], "frequencies_at_zone_boundary_cm-1": {"q = (1/2, 0, 1/2)": [60, 81, 129, 137, 142, 144, 168, 201, 215, 301, 335, 344, 355, 381, 434], "q = (0, 0, 1)": [86, 86, 107, 107, 150, 166, 167, 168, 168, 324, 326, 326, 352, 352, 414], "q = (1/2, 1/2, 0)": [92, 95, 141, 149, 165, 174, 176, 185, 234, 311, 359, 360, 371, 376, 439]}, "dispersion_cm-1": {"(ζ, 0, 0)": {"ζ = 0": [0, 0, 0, 150, 150, 155, 155, 155, 196, 270, 329, 329, 353, 353, 446], "ζ = 1/4*": [58, 62, 100, 136, 139, 139, 173, 180, 184, 287, 330, 347, 353, 355, 446], "ζ = 1/2": [80, 89, 102, 114, 146, 150, 170, 203, 214, 302, 335, 343, 357, 373, 437], "ζ = 3/4*": [95, 100, 100, 105, 149, 159, 172, 189, 203, 312, 328, 348, 350, 359, 429], "ζ = 1": [86, 86, 107, 107, 150, 166, 167, 168, 168, 324, 326, 326, 352, 352, 414]}, "(ζ, ζ, 0)": {"ζ = 0": [0, 0, 0, 150, 150, 155, 155, 155, 196, 270, 329, 329, 353, 353, 446], "ζ = 1/8*": [35, 62, 87, 131, 145, 161, 162, 163, 190, 279, 332, 341, 353, 353, 447], "ζ = 1/4": [51, 104, 115, 117, 168, 175, 176, 181, 187, 288, 342, 356, 359, 369, 443], "ζ = 3/8*": [74, 98, 136, 143, 169, 173, 179, 190, 222, 300, 354, 361, 368, 380, 439], "ζ = 1/2": [92, 95, 141, 149, 165, 174, 176, 185, 234, 311, 359, 360, 371, 376, 439]}, "(0, 0, ζ)": {"ζ = 0": [0, 0, 0, 150, 150, 155, 155, 155, 196, 270, 329, 329, 353, 353, 446], "ζ = 1/4*": [26, 26, 56, 141, 141, 152, 163, 163, 195, 278, 329, 329, 354, 354, 442], "ζ = 1/2": [52, 52, 104, 129, 129, 149, 168, 168, 191, 297, 328, 328, 354, 354, 432], "ζ = 3/4*": [74, 74, 116, 116, 141, 149, 169, 169, 183, 316, 327, 327, 353, 353, 420], "ζ = 1": [86, 86, 107, 107, 150, 166, 167, 168, 168, 324, 326, 326, 352, 352, 414]}}, "density_of_states": {"bin_width_cm-1": 25, "percent_of_modes": [0, 0, 4, 8, 8, 10, 14, 11, 4, 1, 0, 3, 3, 9, 16, 1, 0, 6]}, "mean_frequency_cm-1": 230, "mean_frequency_by_element_cm-1": {"Zr": 132, "Ni": 185, "P": 323}, "debye_temperature_of_the_mean_frequency_K": 441, "widest_gap_cm-1": 33, "branch_groups": [{"branches": 9, "range_cm-1": [0, 238], "kinetic_energy_percent": {"Ni": 55, "Zr": 33, "P": 12}}, {"branches": 5, "range_cm-1": [270, 381], "kinetic_energy_percent": {"P": 79, "Ni": 20}}, {"branches": 1, "range_cm-1": [414, 447], "kinetic_energy_percent": {"P": 94}}], "zero_point_energy_meV_per_atom": 42.7, "vibrational_free_energy_meV_per_atom": {"50 K": 42, "100 K": 40, "200 K": 26, "298 K": 2, "600 K": -112, "1000 K": -321}, "vibrational_entropy_J_per_K_mol_atoms": {"50 K": 2.1, "100 K": 7.9, "200 K": 19.0, "298 K": 27.3, "600 K": 43.7, "1000 K": 56.2}, "isochoric_heat_capacity_J_per_K_mol_atoms": {"50 K": 4.9, "100 K": 12.1, "200 K": 19.5, "298 K": 22.1, "600 K": 24.2, "1000 K": 24.7}, "isochoric_specific_heat_at_298_K_J_per_g_K": 0.409, "mean_on_site_force_constant_N_per_m": {"Zr": 105, "Ni": 143, "P": 206}, "rms_displacement_along_one_axis_at_298_K_Å": {"Zr": 0.082, "Ni": 0.084, "P": 0.073}, "rms_displacement_along_one_axis_at_0_K_Å": {"Zr": 0.04, "Ni": 0.044, "P": 0.045}, "rms_displacement_by_axis_at_298_K_Å": {"Zr": {"c": 0.071, "perpendicular to c": 0.087}, "Ni": {"c": 0.103, "perpendicular to c": 0.073}, "P": {"c": 0.071, "perpendicular to c": 0.074}}}, "structure": {"cell": {"a": 3.695, "c": 9.447}, "sites": [["Zr", "2a", 0, 0, 0], ["Ni", "4d", 0, 0.5, 0.25], ["P", "4e", 0, 0, 0.3813]], "relaxed_in": "r²SCAN", "starting_structure": "a calculated one from the Materials Project"}, "ground_state": {"method": "r²SCAN", "program": "dft", "energy_above_hull_meV_per_atom": 101, "magnetic_order": "none"}, "notes_on_the_results": {"notes": ["The zone's boundary is listed only where a wave doubles the cell. The softest mode there has 48% of its kinetic energy on Ni and 47% on Zr. Zr moves furthest.", "The remaining notes are on the crystal's structure and ground state.", "Another structure of this formula, one from Alexandria in space group P-3m1, lies 92 meV per atom below the crystal."]}, "run_times": {"this_property": ["r²SCAN single point (5 atoms, 2,048 k-points): 7 s on 4 vCPUs (AMD EPYC).", "r²SCAN single point, 53 runs: from 13 s (5 atoms, 2,048 k-points) to 2.4 min (20 atoms, 512 k-points) on 16 vCPUs, summing to 50 min.", "phonopy, phonon spectrum and thermal properties from given force constants (5 atoms): 2 s on 4 vCPUs (Intel Xeon).", "phonopy, phonon density of states from given force constants (5 atoms): 2 s on 4 vCPUs (Intel Xeon).", "phonopy, phonon dispersion from given force constants (5 atoms): 1 s on 4 vCPUs (Intel Xeon).", "Together these used 13 vCPU-hours."]}}